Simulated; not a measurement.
{"formula": "C32H30Ag2N4O8", "space_group": "P-1", "property": "electric field gradients and quadrupole couplings", "method": {"name": "r²SCAN+rVV10", "program": "dft", "known_error": "In our tests on 74 crystals, 83 quadrupole couplings of various elements lay typically 10% from the measured ones, and within 25% four times in five, though small ones can be far off."}, "notes": ["The gradients are for atoms at rest. Vzz is the tensor's principal value of largest size. A coupling is the size of eQVzz/h, for the isotope's tabulated quadrupole moment Q (Stone, IAEA, INDC(NDS)-0833, 2021). A site's number counts its element's sites in the structure's order.", "Our tests had no ²H, and no ¹⁴N in a molecule. Where water or a CH₃, NH₃ or NH₄ group turns, a measured coupling is an average, and can be far smaller.", "The remaining notes are on the crystal's structure and ground state.", "r²SCAN+rVV10 puts Cu's and Ag's filled d levels too high, so such a compound's gap is typically 0.6 to 1.1 eV too narrow, and can close."], "caution": "Some of these results are doubtful; see the notes after them.", "values": {"sites": {"Ag": {"Vzz_1e21_V_per_m2": -22.1, "asymmetry": 0.45}, "C1": {"Vzz_1e21_V_per_m2": 2.7, "asymmetry": 0.13}, "C2": {"Vzz_1e21_V_per_m2": 3.34, "asymmetry": 0.85}, "C3": {"Vzz_1e21_V_per_m2": 2.85, "asymmetry": 0.11}, "C4": {"Vzz_1e21_V_per_m2": 3.38, "asymmetry": 0.87}, "C5": {"Vzz_1e21_V_per_m2": 3.53, "asymmetry": 0.14}, "C6": {"Vzz_1e21_V_per_m2": 3.27, "asymmetry": 0.39}, "C7": {"Vzz_1e21_V_per_m2": 3.29, "asymmetry": 0.35}, "C8": {"Vzz_1e21_V_per_m2": 2.94, "asymmetry": 0.25}, "C9": {"Vzz_1e21_V_per_m2": 3.18, "asymmetry": 0.84}, "C10": {"Vzz_1e21_V_per_m2": 2.81, "asymmetry": 0.1}, "C11": {"Vzz_1e21_V_per_m2": 3.35, "asymmetry": 0.84}, "C12": {"Vzz_1e21_V_per_m2": 2.86, "asymmetry": 0.1}, "C13": {"Vzz_1e21_V_per_m2": 3.18, "asymmetry": 0.24}, "C14": {"Vzz_1e21_V_per_m2": 2.94, "asymmetry": 0.22}, "C15": {"Vzz_1e21_V_per_m2": 2.95, "asymmetry": 0.09}, "C16": {"Vzz_1e21_V_per_m2": 3.33, "asymmetry": 0.18}, "O1": {"Vzz_1e21_V_per_m2": -12.5, "asymmetry": 0.83, "isotope": "17O", "quadrupole_coupling_size_MHz": 7.75, "highest_NQR_line_MHz": 2.11}, "O2": {"Vzz_1e21_V_per_m2": -12.9, "asymmetry": 0.5, "isotope": "17O", "quadrupole_coupling_size_MHz": 8.02, "highest_NQR_line_MHz": 2.3}, "O3": {"Vzz_1e21_V_per_m2": -12.5, "asymmetry": 0.54, "isotope": "17O", "quadrupole_coupling_size_MHz": 7.72, "highest_NQR_line_MHz": 2.2}, "O4": {"Vzz_1e21_V_per_m2": -13.9, "asymmetry": 0.81, "isotope": "17O", "quadrupole_coupling_size_MHz": 8.62, "highest_NQR_line_MHz": 2.35}, "N1": {"Vzz_1e21_V_per_m2": -6.36, "asymmetry": 0.26, "Vzz_axis": "along c", "isotope": "14N", "quadrupole_coupling_size_MHz": 3.14, "highest_NQR_line_MHz": 2.56}, "N2": {"Vzz_1e21_V_per_m2": -6.39, "asymmetry": 0.26, "Vzz_axis": "along c", "isotope": "14N", "quadrupole_coupling_size_MHz": 3.16, "highest_NQR_line_MHz": 2.57}, "H1": {"Vzz_1e21_V_per_m2": 3.23, "asymmetry": 0.12, "isotope": "2H", "quadrupole_coupling_size_MHz": 0.224, "highest_NQR_line_MHz": 0.174}, "H2": {"Vzz_1e21_V_per_m2": 3.3, "asymmetry": 0.13, "isotope": "2H", "quadrupole_coupling_size_MHz": 0.228, "highest_NQR_line_MHz": 0.178}, "H3": {"Vzz_1e21_V_per_m2": 2.91, "asymmetry": 0.07, "isotope": "2H", "quadrupole_coupling_size_MHz": 0.201, "highest_NQR_line_MHz": 0.155}, "H4": {"Vzz_1e21_V_per_m2": 2.72, "asymmetry": 0.08, "isotope": "2H", "quadrupole_coupling_size_MHz": 0.188, "highest_NQR_line_MHz": 0.145}, "H5": {"Vzz_1e21_V_per_m2": 2.92, "asymmetry": 0.06, "isotope": "2H", "quadrupole_coupling_size_MHz": 0.202, "highest_NQR_line_MHz": 0.155}, "H6": {"Vzz_1e21_V_per_m2": 2.75, "asymmetry": 0.06, "isotope": "2H", "quadrupole_coupling_size_MHz": 0.19, "highest_NQR_line_MHz": 0.145}, "H7": {"Vzz_1e21_V_per_m2": 2.91, "asymmetry": 0.03, "isotope": "2H", "quadrupole_coupling_size_MHz": 0.201, "highest_NQR_line_MHz": 0.153}, "H8": {"Vzz_1e21_V_per_m2": 2.75, "asymmetry": 0.04, "isotope": "2H", "quadrupole_coupling_size_MHz": 0.19, "highest_NQR_line_MHz": 0.144}, "H9": {"Vzz_1e21_V_per_m2": 3.7, "asymmetry": 0.11, "isotope": "2H", "quadrupole_coupling_size_MHz": 0.256, "highest_NQR_line_MHz": 0.199}, "H10": {"Vzz_1e21_V_per_m2": 2.75, "asymmetry": 0.08, "isotope": "2H", "quadrupole_coupling_size_MHz": 0.19, "highest_NQR_line_MHz": 0.146}, "H11": {"Vzz_1e21_V_per_m2": 2.9, "asymmetry": 0.08, "isotope": "2H", "quadrupole_coupling_size_MHz": 0.2, "highest_NQR_line_MHz": 0.154}, "H12": {"Vzz_1e21_V_per_m2": 2.88, "asymmetry": 0.07, "isotope": "2H", "quadrupole_coupling_size_MHz": 0.199, "highest_NQR_line_MHz": 0.153}, "H13": {"Vzz_1e21_V_per_m2": 2.7, "asymmetry": 0.07, "isotope": "2H", "quadrupole_coupling_size_MHz": 0.187, "highest_NQR_line_MHz": 0.143}, "H14": {"Vzz_1e21_V_per_m2": 2.86, "asymmetry": 0.04, "isotope": "2H", "quadrupole_coupling_size_MHz": 0.197, "highest_NQR_line_MHz": 0.15}, "H15": {"Vzz_1e21_V_per_m2": 3.55, "asymmetry": 0.11, "isotope": "2H", "quadrupole_coupling_size_MHz": 0.245, "highest_NQR_line_MHz": 0.191}}}, "structure": {"cell": {"a": 6.877, "b": 9.302, "c": 11.355, "alpha": 89.28, "beta": 95.56, "gamma": 107.85}, "sites": [["Ag", "2i", 0.2567, 0.4823, 0.458], ["C", "2i", 0.1363, 0.3515, 0.0803], ["C", "2i", 0.1428, 0.3523, 0.2026], ["C", "2i", 0.1439, 0.3557, 0.8208], ["C", "2i", 0.1493, 0.3623, 0.6995], ["C", "2i", 0.2439, 0.9677, 0.3063], ["C", "2i", 0.2346, 0.4856, 0.891], ["C", "2i", 0.2373, 0.4819, 0.0213], ["C", "2i", 0.2854, 0.9926, 0.0903], ["C", "2i", 0.324, 0.6168, 0.7101], ["C", "2i", 0.3255, 0.6186, 0.8319], ["C", "2i", 0.3438, 0.601, 0.2139], ["C", "2i", 0.3429, 0.6086, 0.0923], ["C", "2i", 0.3073, 0.0055, 0.8735], ["C", "2i", 0.3725, 0.983, 0.2036], ["C", "2i", 0.3955, 0.9995, 0.9907], ["C", "2i", 0.4205, 0.0152, 0.779], ["O", "2i", 0.0086, 0.1696, 0.4524], ["O", "2i", 0.0757, 0.995, 0.2859], ["O", "2i", 0.3097, 0.9261, 0.4041], ["O", "2i", 0.4352, 0.2446, 0.5295], ["N", "2i", 0.2379, 0.4906, 0.6443], ["N", "2i", 0.245, 0.4753, 0.2691], ["H", "2i", 0.0116, 0.0892, 0.3977], ["H", "2i", 0.1081, 0.8729, 0.5007], ["H", "2i", 0.048, 0.2485, 0.0327], ["H", "2i", 0.0648, 0.2524, 0.2496], ["H", "2i", 0.071, 0.247, 0.8577], ["H", "2i", 0.0835, 0.2617, 0.6447], ["H", "2i", 0.1279, 0.9946, 0.078], ["H", "2i", 0.1482, 1.0026, 0.8568], ["H", "2i", 0.2888, 0.1965, 0.5082], ["H", "2i", 0.3953, 0.7179, 0.6622], ["H", "2i", 0.3981, 0.7249, 0.8787], ["H", "2i", 0.4284, 0.714, 0.0551], ["H", "2i", 0.428, 0.6968, 0.271], ["H", "2i", 0.3513, 0.0208, 0.6898], ["H", "2i", 0.5004, 0.8351, 0.4567]], "relaxed_in": "r²SCAN+rVV10", "starting_structure": "a measured one from the Crystallography Open Database"}, "ground_state": {"method": "r²SCAN+rVV10", "program": "dft", "energy_above_hull_meV_per_atom": 186, "magnetic_order": "none"}, "notes_on_the_results": {"notes": ["By Löwdin's projections, N1's p orbital along the axis of Vzz holds 1.55 electrons, and the two across it 1.19 each on average; N2's p orbital along the axis of Vzz holds 1.55 electrons, and the two across it 1.19 each on average. These counts move charge from anions to cations, so they compare only between sites with like neighbours, and to about 0.03 electron. In our tests such counts followed large changes of a gradient, but not always those of about 10%.", "Where the asymmetry is near 1, Vzz's sign and axis say little.", "The remaining notes are on the crystal's structure and ground state.", "Its volume ends 7% smaller than in the measured structure from which it began. The calculation leaves out thermal and zero-point expansion."]}, "run_times": {"this_property": ["r²SCAN+rVV10 single point with electric field gradients (76 atoms, 72 k-points): 37 s on 16 vCPUs (AMD EPYC).", "r²SCAN+rVV10 single point (76 atoms, 72 k-points): 73 s on 16 vCPUs (AMD EPYC).", "Together these used 29 vCPU-minutes."]}}